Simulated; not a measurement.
{"formula": "MoCoNi", "space_group": "Imm2", "property": "Bader charges", "method": {"name": "r²SCAN, with Bader's analysis of the density", "program": "our DFT code", "known_error": "In our tests on over 100 crystals, our DFT code's and VASP's mean charges of an element differed by 0.01 e in the median, and by about 0.3 e at most, in perchlorates, where our DFT code's match a calculation with all the electrons."}, "notes": ["A Bader charge is not an oxidation state: in a salt it's usually smaller, and in an alloy it also counts how the atoms share the space.", "Our own script averages the atoms' charges, and gives any maximum of the density on a bond between two like atoms of a non-metal or metalloid to those atoms.", "Electrons between the atoms, as in an electride, count as an atom's unless the density has a maximum there.", "The remaining notes are on the crystal's structure and ground state.", "r²SCAN puts the magnetic metals Cr, Fe and Co too low in energy beside many of their compounds, so one that has been made can seem unstable, most of all where that element is among its competing phases.", "r²SCAN can give a metal moments that are too large, or that the real one lacks, and can choose the wrong order."], "values": {"mean_charges_e": {"Mo": 0.55, "Co": -0.21, "Ni": -0.34}, "mean_basin_volumes_Å3": {"Mo": 13.5, "Co": 11.4, "Ni": 11.5}}, "structure": {"cell": {"a": 2.667, "b": 3.531, "c": 7.723}, "sites": [["Mo", "2a", 0, 0, 0], ["Co", "2a", 0, 0, 0.3295], ["Ni", "2a", 0, 0, 0.6703]], "relaxed_in": "r²SCAN", "starting_structure": "a calculated one from the Alexandria database"}, "ground_state": {"method": "r²SCAN", "program": "our DFT code", "energy_above_hull_meV_per_atom": 105, "magnetic_order": "antiferromagnetic"}, "run_times": {"this_property": ["Our DFT code, r²SCAN single point with Bader charges (6 atoms, 3,200 k-points, spin-polarised): 4.2 min on 16 vCPUs (AMD EPYC)."]}}